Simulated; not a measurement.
{"formula": "CoS2", "space_group": "Pnnm", "property": "electric field gradients and quadrupole couplings", "method": {"name": "r²SCAN", "program": "dft", "known_error": "In our tests on 74 crystals, none a known magnet or with a U, 83 quadrupole couplings lay typically 10% from the measured ones, but small ones can be far off, and in four salts with nearly degenerate d orbitals Fe's Mössbauer splittings were mostly 1.6 to 3 times too large."}, "notes": ["The gradients are for atoms at rest. Vzz is the tensor's principal value of largest size. A coupling is the size of eQVzz/h, for the isotope's tabulated quadrupole moment Q (Stone, IAEA, INDC(NDS)-0833, 2021).", "The gradients are those of the magnetic state, whose order, uneven filling of the orbitals or slight distortion can give a site a gradient or an asymmetry that the structure's symmetry forbids. Where it makes a site's atoms differ, the largest is given. An NQR line leaves out the hyperfine field of that order, which would split it.", "The remaining notes are on the crystal's structure and ground state.", "Without a U, r²SCAN can turn an insulating sulfide or selenide with moments into a metal, as r²SCAN did GaV₄S₈ in our tests, though most such metals had no gap in HSE06 either.", "r²SCAN can give a metal moments that are too large, or that the real one lacks, and can choose the wrong order."], "caution": "Some of these results are doubtful; see the notes after them.", "structure": {"cell": {"a": 4.521, "b": 5.491, "c": 3.478}, "sites": [["Co", "2a", 0, 0, 0], ["S", "4g", 0.1882, 0.3852, 0]], "relaxed_in": "r²SCAN", "starting_structure": "a calculated one from the Alexandria database"}, "values": {"sites": {"Co": {"Vzz_1e21_V_per_m2": 2.08, "asymmetry": 0.69, "Vzz_axis": "at 20° to its shortest bond (to S)", "isotope": "59Co", "quadrupole_coupling_size_MHz": 21.1, "highest_NQR_line_MHz": 4.29}, "S": {"Vzz_1e21_V_per_m2": 17.4, "asymmetry": 0.19, "isotope": "33S", "quadrupole_coupling_size_MHz": 29.2, "highest_NQR_line_MHz": 14.7}}}, "ground_state": {"method": "r²SCAN", "program": "dft", "energy_above_hull_meV_per_atom": 0, "magnetic_order": "ferromagnetic"}, "notes_on_the_results": {"notes": ["By Löwdin's projections, Co's d orbitals hold 7.82 electrons, and dxy + dx²−y² − (dxz + dyz)/2 − dz² is +0.07, with z along the axis of Vzz. These counts move charge from anions to cations, so they compare only between sites with like neighbours, and to about 0.03 electron. A positive imbalance makes Vzz more positive, but uneven p orbitals, which aren't counted, often outweigh it.", "At S, a coarser mesh of k-points may change the gradient by up to a quarter, or by 0.04 × 10²¹ V/m² where it is small."]}, "run_times": {"this_property": ["r²SCAN single point with electric field gradients, 2 runs (6 atoms, spin-polarised): 37 s (2,080 k-points) and 55 s (4,420 k-points) on 16 vCPUs (AMD EPYC).", "r²SCAN single point (6 atoms, 980 k-points, spin-polarised): 61 s on 4 vCPUs (AMD EPYC).", "Together these used 29 vCPU-minutes."]}}